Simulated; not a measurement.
{"formula": "FeO", "space_group": "P2_1/m", "property": "the elastic constants, and the bulk, shear and Young's moduli", "method": {"name": "small strains, starting from the crystal as relaxed in r²SCAN+rVV10", "program": "our DFT code", "run_in": "r²SCAN+rVV10", "as_run": ["Our DFT code strained the relaxed crystal, in r²SCAN+rVV10."], "in_general": "The cell is strained slightly along each independent direction, its atoms are relaxed, and the elastic constants are read from the stresses, in the ground state's own method and magnetic order. The moduli are Hill's means for a dense polycrystal at 0 K. They say how a perfect crystal gives at first, and nothing of when it yields or breaks. Our DFT code, VASP or ABINIT gives the forces and stresses, and our own scripts fit the constants to them. Outside our DFT code they also relax the atoms, and they correct VASP's stress for its cutoff.", "caveats": ["The ground state's runs didn't search the filling of the open d or f shell, so a state of lower energy, perhaps with a gap, may have been missed.", "Real wüstite lacks some of its Fe. This is ideal FeO, starting from the slightly rhombohedral cell that was measured at 10 K."]}, "notes": ["Our DFT code strained the relaxed crystal, in r²SCAN+rVV10."], "caution": "Some of these results are doubtful; see the notes after them.", "structure": {"cell": {"a": 3.013, "b": 2.925, "c": 4.331, "beta": 96.62}, "sites": [["Fe", "2e", 0.1988, 0.25, 0.2149], ["O", "2e", 0.2872, 0.25, 0.7268]], "relaxed_in": "r²SCAN+rVV10", "starting_structure": "a measured one from the Crystallography Open Database"}, "values": {"bulk_modulus_in_GPa": null, "shear_modulus_in_GPa": null, "Young's_modulus_in_GPa": null}, "notes_on_the_results": {"notes": ["Stiffness: no reliable result. A strained cell lies 3.2 meV per atom lower than it would if its stress were linear in the strain, so the stresses give no reliable elastic constants. That can happen where a strain lets an open shell's orbitals or spins settle into another state, or where the crystal is near an instability.", "A linear fit to the stresses all the same gives, in GPa, C₁₁ = 349, C₁₂ = 165, C₁₃ = 150, C₂₂ = 346, C₂₃ = 129, C₃₃ = 310, C₄₄ = −69.7, C₅₅ = 78.7, C₆₆ = 58.3, C₁₅ = −0.8, C₂₅ = −10.9, C₃₅ = −3.8, C₄₆ = 72.5 (atoms relaxed under strains of about 2%, x along a and y in the plane of a and b). By those the crystal would be mechanically unstable. These numbers may be far off, and don't count as results."]}, "run_times": {"this_calculation": ["Our DFT code, r²SCAN+rVV10 relaxation in a fixed cell for the elastic constants, 9 runs (8 atoms, 4,048 k-points, spin-polarised): from 80 s (3 steps) to 13 min (6 steps) on 16 vCPUs, summing to 56 min.", "Our DFT code, r²SCAN+rVV10 single point for the elastic constants (8 atoms, 4,048 k-points, spin-polarised): 48 s on 16 vCPUs (Intel Xeon).", "Together these used 15 vCPU-hours."]}}